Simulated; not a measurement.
{"formula": "Pd2ZnSi", "space_group": "Cmcm", "property": "optical response and colour of a metal", "method": {"name": "r²SCAN", "program": "dft", "known_error": "In our tests on 21 metals, its reflectance near 633 nm missed the measured one by 4 percentage points in the median, but by 19 to 28 in copper, TiN and AuAl₂, and in an earlier test by 38 in VN."}, "notes": ["The spectrum is that of independent particles, without local fields or spin–orbit coupling. The free electrons' damping isn't calculated, but taken as 0.1 eV. The transitions between bands are smeared by 0.1 eV, and their lifetimes, which would smooth peaks and dips, are left out.", "A reflectance is a flat surface's at normal incidence, and the colour is that of its mirror reflection in daylight. They and ε are means over polarisations. The film is free-standing and has that mean ε, and the sunlight is AM1.5G. The sphere is far smaller than the wavelength, and a value for a range is a mean over photon energy.", "The lowest plasmon is taken as the first energy at which ε₁ rises through zero with an ε₂ under 2, or under 5 if that zero is sharp. The strongest peak of energy loss can lie far higher. Over 8 eV ε₁ often grazes zero, so the plasmon can be many eV wide, and another zero could have counted. Its energy hasn't been tested against measurement."], "structure": {"cell": {"a": 3.016, "b": 10.548, "c": 7.156}, "sites": [["Pd", "8f", 0, 0.1335, 0.0405], ["Zn", "4c", 0, 0.4738, 0.25], ["Si", "4c", 0, 0.7498, 0.25]], "relaxed_in": "r²SCAN", "starting_structure": "a calculated one from the Alexandria database"}, "values": {"unscreened_plasma_energy_of_free_electrons_eV": 4.84, "least_unscreened_plasma_energy_over_polarisations_eV": 4.31, "polarisation_of_plasmon_and_onset": "along a", "lowest_plasmon_eV": 15.54, "interband_onset_eV": null, "reflectance_percent": {"450 nm": 51, "550 nm": 57, "633 nm": 57, "650 nm": 57}, "permittivity_at_633_nm": {"ε1": -1.8, "ε2": 20}, "interband_ε2": {"0.5 eV": 42, "0.75 eV": 49, "1 eV": 41, "1.25 eV": 24, "1.5 eV": 19, "2 eV": 20, "3 eV": 10, "5 eV": 7.1}, "plasmonic_quality_−ε1/ε2_at_633_nm": 0.09, "colour_CIELAB": {"L*": 80, "a*": -2, "b*": 5, "C*": 6}, "sunlight_absorbed_by_an_opaque_piece_percent": 39, "daylight_through_a_10_nm_film_percent": 24, "width_of_hyperbolic_range_eV": 0.0, "absorption_of_a_small_sphere_in_water_um2_per_um3": {"400 to 700 nm": 19, "700 to 1350 nm": 5.3}, "mean_interband_ε2_from_800_to_2500_nm": 35}, "ground_state": {"method": "r²SCAN", "program": "dft", "energy_above_hull_meV_per_atom": 39, "magnetic_order": "none"}, "notes_on_the_results": {"notes": ["The free electrons' plasma energy is 4.84 eV (5.2 along a, 5.0 along b and 4.3 along c). The plasmon is given for light polarised along a, where the crystal conducts best. That polarisation's ε₁ first rises through zero at 4.30 eV, but with an ε₂ of 5.8 that is too damped to count as a plasmon. The lowest zero that is sharp, or has little loss, is the plasmon at 15.54 eV.", "For light polarised along a, the ε₂ of the transitions between bands is already over 1 at 0.3 eV, the lowest energy that is looked at, so no onset is given. A clear window, in which it stays under 1 just above the plasmon, is looked for only where the plasmon lies under 5 eV.", "At 633 nm, by axis, ε is −4.0 + 15i along a, −5.1 + 14i along b and 3.6 + 32i along c. Depending on the polarisation, it reflects 55% along a, 56% along b and 59% along c, a contrast of 4 points.", "The absorption of a small sphere of it in water has no strong, clear peak between 0.5 and 5 eV, but rises to 54 μm² per μm³ by 5 eV. The sphere's plasmon needs ε₁ near −3.5 and a small ε₂.", "From 2.84 eV to 4.94 eV, ε₁ is negative for one polarisation and positive for another, and that is the widest of several such stretches. But to count as hyperbolic it has to be larger in size than ε₂ in both, and no such range is 0.05 eV wide. Within that stretch it comes nearest at 3.56 eV, where ε is −3.4 + 7.6i along a, 3.5 + 7.1i along b and −3.1 + 9.2i along c."]}, "run_times": {"this_property": ["r²SCAN single point with independent-particle optics (8 atoms, 480 k-points, 240-point k-mesh for the optics, 110 bands, k·p interpolation between the k-points): 92 s on 4 vCPUs (AMD EPYC)."]}}